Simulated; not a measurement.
{"material": "amorphous Ge₁₆Si₁₁P₆Se₆₇", "family": "infrared chalcogenide glasses", "design": {"base": "Se", "second": "Ge", "second_percent": 16, "third": "P", "third_percent": 6, "fourth": "Si", "fourth_percent": 11}, "nominal_atomic_percent": {"Ge": 16.0, "P": 6.0, "Se": 67.0, "Si": 11.0}, "method": "One cell of this glass, which learned potentials quenched from the melt and DFT then relaxed. One cell's values scatter about the glass's. The melts were cooled under a load, which was chosen to bring six trial glasses near their measured densities. So fast a quench leaves more disorder than a real glass has, and the composition may really crystallise or unmix. VASP then calculated the cells in r²SCAN+rVV10 at one k-point, without spin. A cell counts as relaxed if no force is over 0.15 eV/Å. A learned potential proposes how the ions follow a strain or a field, and directions in which it slides are pinned. That can leave one cell's modulus a fifth too high. The moduli are Voigt's averages, an upper bound. Neighbours are counted within 0.4 Å of the sum of their covalent radii but not across four-membered rings, and their means are over the atoms. The mean bond length averages each kind of bond's median. The formation energy is from the elements' crystals and molecules, whose runs had their own cutoff and k-meshes, with no correction. The electrons' responses are plain r²SCAN's. The spectrum is of independent electrons on a finer mesh, with the empty bands raised by HSE06's shift. Tauc's line is fitted where α is 100,000 to 400,000 per cm. The index is at 1550 nm, from that spectrum alone. The index leaves out the defects' absorption, below the Tauc gap or under 0.25 eV in r²SCAN. A nearly gapless cell's index can be a fifth from the others'.", "check_against_measurements": {"summary": "Against measurements on chalcogenide films and glasses, this method's mean error, and its root-mean-square error in a change, were: density 3% low and 4% (32 cases, and 1 with no value); Young's modulus 14% low and 20% (32 cases); index 7% high and 11% (18 cases); dielectric constant κ 4% high and 24% (8 cases, and 2 with no value); Tauc gap 22% low and 29% (27 cases). Over amorphous materials of all sorts, they were 1% high and 2% for 50 bond lengths, and 1% high and 13% for 53 coordination numbers. Between like materials the Tauc gap did no better than predicting no change. There were too few cases to judge dielectric constant κ. No formation energy or thermal conductivity was compared.", "properties": {"density": {"bar": "met", "least_change_taken_as_resolved": "10%"}, "Young's modulus": {"bar": "missed, with an error in a change of 20%, against a bar of 13% and 44% for predicting no change", "least_change_taken_as_resolved": "22%"}, "refractive index": {"bar": "missed, with an error in a change of 11%, against a bar of 3.5% and 22% for predicting no change", "least_change_taken_as_resolved": "13%"}, "mean bond length": {"bar": "missed, with an error in a change of 2.7% among films, against a bar of 2% and 22% for predicting no change", "least_change_taken_as_resolved": "4%"}, "mean coordination number": {"bar": "missed, with an error in a change of 13% (15% among films), against a bar of 10% and 69% for predicting no change", "least_change_taken_as_resolved": "17%"}}, "failed": {"Tauc gap, between like materials": "an error in a change of 29%, against a bar of 9% and 24% for predicting no change"}}, "atoms_in_the_cell": {"Ge": 16, "P": 6, "Se": 67, "Si": 11}, "density_g_per_cm3": 3.815, "youngs_modulus_gpa": 12.723, "mean_coordination": 2.6, "mean_bond_length_angstrom": 2.34, "formation_energy_ev_per_atom": -0.23, "static_dielectric_constant": 7.097, "refractive_index": 2.362, "tauc_gap_ev": 1.73, "bulk_modulus_gpa": 10.447, "shear_modulus_gpa": 4.905, "electronic_dielectric_constant": 5.51, "hse06_gap_between_levels_at_gamma_ev": 1.368, "failures": [], "structure_from_the_learned_potential": {"cubic_cell_side_angstrom": 14.374, "positions_angstrom": {"Ge": [[8.369, 11.489, 1.771], [13.137, 6.524, 7.732], [9.344, 14.22, 9.303], [12.445, 7.137, 1.684], [0.062, 9.196, 7.796], [2.79, 13.873, 1.02], [12.386, 12.987, 11.428], [12.344, 1.831, 6.085], [9.371, 0.711, 5.76], [7.456, 6.336, 12.316], [0.573, 11.67, 6.281], [8.345, 3.577, 14.327], [3.34, 11.223, 13.752], [8.548, 1.009, 11.924], [9.585, 8.384, 3.151], [0.926, 3.976, 9.387]], "P": [[5.88, 1.239, 7.385], [9.899, 5.957, 12.091], [3.465, 7.362, 3.636], [13.689, 4.104, 3.105], [12.864, 6.782, 13.735], [6.318, 9.296, 3.278]], "Se": [[10.843, 7.746, 13.116], [2.848, 5.042, 8.519], [4.828, 13.728, 8.216], [7.478, 4.61, 4.605], [9.919, 9.363, 9.524], [1.956, 5.855, 0.064], [10.416, 6.253, 2.528], [8.549, 13.42, 7.266], [7.38, 5.735, 0.209], [5.945, 5.241, 10.838], [9.22, 2.126, 9.946], [12.005, 3.824, 4.441], [13.891, 14.212, 2.36], [2.978, 13.613, 11.358], [4.776, 12.866, 0.294], [10.914, 6.777, 6.815], [13.551, 7.94, 9.607], [13.733, 0.406, 12.352], [3.324, 9.145, 0.467], [2.06, 10.475, 7.711], [4.857, 12.116, 6.546], [0.766, 14.026, 6.107], [10.406, 4.021, 13.086], [5.339, 2.216, 9.415], [0.547, 4.442, 11.663], [10.02, 2.738, 6.715], [9.235, 2.657, 1.914], [3.855, 5.565, 5.083], [7.294, 8.687, 12.147], [14.31, 6.24, 2.951], [11.332, 14.339, 4.789], [10.766, 5.516, 10.089], [6.874, 2.071, 13.217], [2.781, 7.59, 11.442], [12.898, 10.87, 7.115], [1.604, 1.738, 9.052], [10.461, 0.689, 13.323], [14.266, 11.58, 10.879], [3.507, 11.299, 11.396], [1.224, 2.974, 3.636], [13.328, 4.202, 8.107], [4.168, 2.308, 6.203], [5.079, 6.657, 2.148], [0.302, 7.441, 6.218], [4.367, 4.115, 12.22], [2.14, 1.591, 0.132], [11.397, 9.612, 4.034], [14.096, 8.753, 13.438], [4.464, 9.22, 4.611], [5.363, 2.98, 2.369], [1.177, 12.225, 14.342], [11.34, 11.534, 12.969], [12.591, 9.489, 2.01], [11.555, 13.362, 9.265], [7.384, 0.705, 4.358], [7.887, 13.325, 10.972], [8.757, 9.258, 1.123], [10.357, 12.764, 1.975], [13.347, 3.227, 1.014], [6.652, 10.65, 7.016], [3.076, 14.175, 3.352], [0.831, 11.159, 3.963], [6.087, 10.274, 9.311], [7.819, 8.231, 4.709], [7.797, 12.325, 13.974], [7.608, 6.88, 8.669], [6.849, 11.577, 3.586]], "Si": [[1.875, 7.921, 13.518], [0.561, 1.789, 1.788], [9.986, 12.97, 14.113], [7.718, 8.829, 9.883], [9.879, 7.211, 8.766], [3.459, 2.842, 8.293], [5.452, 4.931, 3.599], [1.016, 13.412, 3.927], [2.509, 5.467, 12.241], [7.427, 2.712, 3.33], [0.885, 13.149, 12.125]]}}, "structure_relaxed_by_dft": {"cubic_cell_side_angstrom": 14.461, "positions_angstrom": {"Ge": [[8.502, 11.638, 1.57], [13.138, 6.192, 7.904], [9.431, 14.334, 9.103], [12.457, 7.221, 1.606], [0.125, 8.809, 7.817], [2.487, 13.504, 1.814], [12.504, 12.971, 11.038], [12.417, 1.854, 5.76], [9.322, 1.019, 5.633], [7.405, 6.385, 12.417], [0.672, 11.433, 6.426], [8.292, 3.549, 14.33], [3.044, 11.28, 13.993], [8.691, 1.063, 11.793], [9.608, 8.514, 3.033], [0.933, 3.836, 9.529]], "P": [[6.039, 1.368, 7.6], [9.826, 5.927, 12.185], [3.602, 7.722, 3.767], [13.972, 4.337, 3.209], [12.811, 6.741, 13.762], [6.473, 9.641, 3.241]], "Se": [[10.799, 7.718, 13.163], [2.796, 5.035, 8.678], [4.9, 13.909, 8.207], [7.708, 4.939, 4.351], [9.956, 9.318, 9.594], [1.792, 5.795, 0.094], [10.447, 6.347, 2.493], [8.695, 13.621, 6.993], [7.289, 5.69, 0.203], [5.889, 5.302, 10.923], [9.412, 2.154, 9.795], [12.314, 4.179, 4.604], [14.165, 0.159, 3.189], [2.996, 13.415, 11.372], [4.53, 12.609, 0.726], [10.95, 6.644, 6.935], [13.626, 7.684, 9.697], [13.84, 0.232, 12.031], [2.969, 9.162, 0.608], [2.137, 10.039, 7.749], [5.006, 12.204, 6.591], [0.8, 13.758, 6.74], [10.404, 4.035, 13.207], [5.382, 2.17, 9.675], [0.57, 4.311, 11.804], [10.206, 2.86, 6.757], [9.042, 2.46, 1.818], [4.208, 6.041, 5.266], [7.325, 8.746, 12.264], [14.392, 6.511, 2.852], [11.04, 0.477, 4.187], [10.7, 5.461, 10.19], [6.938, 2.106, 13.019], [2.71, 7.566, 11.61], [13.066, 10.454, 7.06], [1.749, 1.657, 9.145], [10.558, 0.722, 13.254], [14.315, 11.545, 10.431], [3.564, 11.134, 11.674], [1.477, 3.408, 3.806], [13.32, 3.882, 8.362], [4.46, 2.591, 6.42], [5.035, 6.973, 2.135], [0.279, 6.934, 6.36], [4.395, 4.167, 12.37], [2.295, 1.289, 0.613], [11.461, 9.744, 3.833], [14.001, 8.7, 13.438], [4.553, 9.718, 4.448], [5.227, 3.327, 2.475], [0.775, 12.028, 14.065], [11.226, 11.615, 12.517], [12.643, 9.587, 1.795], [11.591, 13.397, 8.915], [7.158, 1.112, 4.577], [7.981, 13.481, 10.807], [8.745, 9.345, 0.994], [10.618, 12.707, 1.591], [13.597, 3.195, 1.295], [6.814, 10.847, 7.231], [3.373, 0.01, 4.037], [1.111, 11.376, 4.1], [6.154, 10.376, 9.484], [7.907, 8.5, 4.681], [7.796, 12.538, 13.932], [7.588, 6.909, 8.776], [7.117, 11.849, 3.502]], "Si": [[1.72, 7.889, 13.673], [0.83, 1.871, 2.163], [10.039, 13.037, 13.866], [7.736, 8.867, 9.992], [9.872, 7.162, 8.854], [3.569, 2.881, 8.483], [5.576, 5.305, 3.605], [1.36, 13.639, 4.504], [2.47, 5.44, 12.388], [7.334, 2.953, 3.28], [0.838, 12.929, 11.959]]}}, "run_times": ["melt and quench on a learned NEP in LAMMPS, and an anneal on PET-MAD-S 1.6, 6 runs (100 atoms): 958 to 1,242 s each on 4 vCPUs (AMD EPYC).", "r²SCAN+rVV10 relaxation in VASP, 6 runs (100 atoms): 321 to 1,510 s each on 16 vCPUs (AMD EPYC, Intel Xeon).", "r²SCAN response to a field in VASP, 4 runs (100 atoms): 1,529 to 4,507 s each on 16 vCPUs (AMD EPYC).", "r²SCAN+rVV10 force constants in VASP, 4 runs (100 atoms): 351 to 1,424 s each on 16 vCPUs (AMD EPYC, Intel Xeon).", "r²SCAN+rVV10 elastic constants in VASP, 6 runs (100 atoms): 840 to 1,591 s each on 16 vCPUs (AMD EPYC, Intel Xeon).", "HSE06 levels in VASP, 4 runs (100 atoms): 150 to 216 s each on 16 vCPUs (AMD EPYC).", "r²SCAN optical spectrum in VASP, 4 runs (100 atoms): 397 to 624 s each on 16 vCPUs (AMD EPYC)."]}